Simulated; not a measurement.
{"material": "C2/m TaTe₂(20-1) on R-3m Sb(0001)", "family": "joints between two conductors", "design": {"substrate": "Sb", "film": "TaTe2", "fit": 1}, "method": "One abrupt interface between two stoichiometric slabs in vacuum, at 0 K, with the film strained to the substrate. Indices are on the axes of each space group's standard setting. Each crystal was relaxed beforehand in r²SCAN+rVV10 in VASP. The learned potential PET-MAD ranked its faces and endings, and with D3 chose the arrangement, and but for magnetic metals and some other magnets set the film's thinning and inner displacements and each slab's far face, which DFT holds as they are. r²SCAN+rVV10 in our DFT code (PAW, 480 eV, dipole correction) relaxed up to 6 Å on each side of the interface, and the same atoms of each slab alone, for up to three pairs of endings. The values are those of the pair with the highest work of separation less the cost of its two cuts, which is the potential's less what the bare slabs gain in DFT.", "check_against_measurements": {"summary": "The works were compared with published values for 30 pairs. The 6 pairs of solid elements, whose values rest on estimated surface energies, were 0.27 J/m² off (root mean square), but the 24 of a metal on a carbide, nitride or boride, mostly measured as liquid drops and then raised by 28% (the median by which the solid metals' calculated surface energies exceed their liquids' measured surface tensions), were 1.3 J/m² too high on average, and their differences hardly beat predicting none (1.15 against 1.26 J/m²). The work functions of 41 faces, nearly all of elements, were 0.31 eV off, and 0.11 eV too low on average. Works between other compounds, and the distance, are unchecked. About a fifth of the library was added after this comparison: most of its magnets, ordered alloys and semimetals, every crystal of over 24 atoms, and those with Pr, Nd or a noble gas.", "properties": {"work of separation": {"bar": "missed, with an error in a change of 1.18 J/m², against a bar of 0.45 and 1.44 for predicting no change", "least_change_taken_as_resolved": "1.45 J/m²"}, "contact potential": {"bar": "missed, with an error in a change of 0.41 eV, against a bar of 0.30 and 0.82 for predicting no change", "least_change_taken_as_resolved": "0.45 eV"}}}, "warnings": ["Nothing tests how far the two crystals would react in time, or whether this interface could be grown. Other faces, endings or oxygen contents can give very different values."], "caution": "Some of these results are doubtful; see the notes after them.", "substrate": {"formula": "Sb", "space_group": "R-3m", "lattice_lengths_A": [4.33, 4.33, 11.337], "face": "(0001)", "cells_in_the_ending": 1, "outer_planes_before_relaxing": "Sb, Sb at 1.5 Å", "bare_work_function_eV": 4.27}, "film": {"formula": "TaTe2", "space_group": "C2/m", "lattice_lengths_A": [14.91, 3.671, 9.456], "face": "(20-1)", "cells_in_the_ending": 1, "outer_planes_before_relaxing": "Te₂, Te at 0.6 Å, Ta₃ at 2.0 Å", "on_the_relaxed_bare_face": "each element's outermost atom lies at a depth of 0.0 Å for Te and 2.0 Å for Ta", "note": "The lattice lengths are the unstrained crystal's, and the bare levels the strained film's.", "bare_work_function_eV": 4.98}, "fit": "4 cells of TaTe₂(20-1) on 9 of Sb(0001), with [010] along [10-10], in 146.1 Å² and 144 atoms; the film is strained by +2.1% and +0.7% in the plane and −1.2% along its normal", "values": {"work_of_separation_J_per_m2": 0.35, "shortest_distance_across_A": 3.47, "contact_potential_eV": 0.71}, "standard_errors": {}, "definitions": {"work_of_separation_J_per_m2": "The energy to part the interface into two relaxed slabs, with the film still strained.", "shortest_distance_across_A": "The shortest distance between an atom of the substrate and one of the film.", "contact_potential_eV": "The film's work function less the substrate's, on the bare faces that join."}, "search": ["the learned potential PET-MAD, with D3's dispersion, relaxed 32 placings, and has a work of separation of 0.40 J/m² for this one", "Sb ends, before relaxing and in one cell of its face, in Sb, Sb at 1.5 Å", "TaTe₂ ends, before relaxing and in one cell of its face, in Te₂, Te at 0.6 Å, Ta₃ at 2.0 Å"], "other_endings": [], "bonding": "shortest distance across 3.47 Å (Te–Sb, the film's atom first); contacts within 1.17 times their covalent radii and 0.7 Å of both atoms' shortest: none", "structure": {"cell_A": [[0.0, 7.499, 0.0], [-19.483, -3.75, 0.0], [0.0, 0.0, 40.32]], "symbols": "Sb Sb Sb Sb Sb Sb Sb Sb Sb Sb Sb Sb Sb Sb Sb Sb Sb Sb Sb Sb Sb Sb Sb Sb Sb Sb Sb Sb Sb Sb Sb Sb Sb Sb Sb Sb Sb Sb Sb Sb Sb Sb Sb Sb Sb Sb Sb Sb Sb Sb Sb Sb Sb Sb Sb Sb Sb Sb Sb Sb Sb Sb Sb Sb Sb Sb Sb Sb Sb Sb Sb Sb Te Te Te Ta Ta Ta Te Te Te Te Te Te Ta Ta Ta Te Te Te Te Te Te Ta Ta Ta Te Te Te Te Te Te Ta Ta Ta Te Te Te Te Te Te Ta Ta Ta Te Te Te Te Te Te Ta Ta Ta Te Te Te Te Te Te Ta Ta Ta Te Te Te Te Te Te Ta Ta Ta Te Te Te", "substrate_atoms": 72, "positions_from_the_learned_potential_A": [[-17.32, 0.01, 6.92], [-15.15, 1.25, 8.42], [-17.31, 2.5, 10.74], [-15.15, 3.75, 12.23], [-15.15, 1.25, 14.49], [-17.32, 2.5, 15.99], [-17.3, -0.03, 18.32], [-15.16, 1.22, 19.88], [-12.99, 0.01, 6.92], [-10.82, 1.25, 8.42], [-12.98, 2.5, 10.74], [-10.82, 3.75, 12.23], [-10.82, 1.25, 14.49], [-12.99, 2.49, 15.98], [-13.01, -0.02, 18.32], [-10.8, 1.25, 19.73], [-15.15, 3.75, 6.92], [-12.99, -2.49, 8.42], [-15.15, -1.25, 10.74], [-12.99, -0.0, 12.23], [-12.99, -2.5, 14.49], [-15.16, -1.26, 16.0], [-15.16, 3.69, 18.27], [-13.0, 4.94, 19.77], [-8.66, 0.01, 6.92], [-6.49, 1.25, 8.42], [-8.65, 2.5, 10.74], [-6.49, 3.75, 12.23], [-6.49, 1.25, 14.49], [-8.66, 2.5, 15.98], [-8.63, 0.04, 18.22], [-6.52, 1.27, 19.85], [-10.82, 3.75, 6.92], [-8.66, 5.0, 8.42], [-10.82, -1.25, 10.74], [-8.66, -0.0, 12.23], [-8.66, 5.0, 14.49], [-10.82, -1.25, 15.99], [-10.82, 3.76, 18.25], [-8.67, 5.05, 19.74], [-4.33, 0.01, 6.92], [-2.16, 1.25, 8.42], [-4.32, 2.5, 10.74], [-2.16, 3.75, 12.23], [-2.16, 1.25, 14.49], [-4.33, 2.5, 15.99], [-4.35, 0.04, 18.31], [-2.16, 1.3, 19.77], [-6.49, 3.75, 6.92], [-4.33, 5.0, 8.42], [-6.49, -1.25, 10.74], [-4.33, -0.0, 12.23], [-4.33, 5.0, 14.49], [-6.49, -1.25, 15.98], [-6.49, 3.76, 18.31], [-4.33, 5.03, 19.79], [-19.48, -3.74, 6.92], [-17.32, -2.49, 8.42], [-19.48, -1.25, 10.74], [-17.32, -0.0, 12.23], [-17.32, -2.5, 14.49], [-0.0, 2.5, 15.99], [-19.48, 3.74, 18.3], [-17.28, -2.54, 19.82], [-2.16, 3.75, 6.92], [-19.48, 1.25, 8.42], [-2.16, 6.25, 10.74], [-0.0, 7.5, 12.23], [-19.48, 1.25, 14.49], [-2.17, 6.25, 15.99], [-2.2, 3.77, 18.22], [-0.04, 4.96, 19.75], [-0.56, 4.05, 33.4], [-16.94, -1.58, 33.35], [-13.59, 0.3, 32.91], [-1.24, 2.17, 31.51], [-17.94, 0.29, 31.46], [-15.11, -1.58, 31.4], [-12.52, -1.57, 30.03], [-18.89, -1.58, 29.57], [-15.82, 0.29, 29.52], [-13.51, 0.29, 26.54], [-0.64, 4.05, 26.78], [-16.79, -1.54, 26.33], [-14.32, -1.75, 24.73], [-11.48, 3.7, 24.73], [-18.37, 0.19, 24.74], [-15.78, 0.26, 23.35], [-12.31, -1.58, 23.01], [-19.05, -1.57, 22.76], [-10.3, 2.18, 33.4], [-7.2, 0.3, 33.35], [-3.84, 2.17, 32.91], [-10.98, 0.3, 31.51], [-8.19, 2.17, 31.46], [-5.37, 0.29, 31.4], [-2.78, 0.3, 30.03], [-9.14, 0.3, 29.57], [-6.08, 2.17, 29.52], [-3.78, 2.09, 26.52], [-10.39, 2.17, 26.76], [-7.08, 0.25, 26.3], [-4.62, 0.02, 24.72], [-1.75, 5.54, 24.73], [-8.63, 2.03, 24.74], [-6.02, 2.09, 23.34], [-2.59, 0.21, 23.04], [-9.28, 0.24, 22.78], [-0.56, 0.3, 33.4], [-16.94, 2.17, 33.35], [-13.59, 4.05, 32.91], [-1.24, 5.92, 31.51], [-17.94, 4.04, 31.46], [-15.11, 2.17, 31.4], [-12.52, 2.18, 30.03], [-18.89, 2.17, 29.57], [-15.82, 4.04, 29.52], [-13.51, 4.02, 26.7], [-0.76, 0.25, 26.46], [-16.81, 2.19, 26.13], [-14.21, 2.24, 24.75], [-11.38, 0.6, 24.71], [-18.22, -3.25, 24.75], [-15.75, 4.01, 23.13], [-12.5, 2.12, 22.66], [-19.02, 2.18, 22.99], [-10.3, -1.57, 33.4], [-7.2, 4.05, 33.35], [-3.84, 5.92, 32.91], [-10.98, 4.05, 31.51], [-8.19, 5.92, 31.46], [-5.37, 4.04, 31.4], [-2.78, 4.05, 30.03], [-9.14, 4.04, 29.57], [-6.08, 5.92, 29.52], [-3.78, 5.83, 26.7], [-10.51, -1.6, 26.44], [-7.05, 3.98, 26.12], [-4.44, 4.05, 24.73], [-1.59, 2.42, 24.75], [-8.5, -1.53, 24.73], [-6.02, 5.8, 23.08], [-2.7, 3.91, 22.68], [-9.32, 3.96, 22.93]], "relaxed_positions_A": [[-17.32, 0.01, 6.92], [-15.15, 1.25, 8.42], [-17.31, 2.5, 10.74], [-15.15, 3.75, 12.23], [-15.15, 1.25, 14.49], [-17.32, 2.49, 16.0], [-17.31, -0.05, 18.36], [-15.17, 1.24, 19.89], [-12.99, 0.01, 6.92], [-10.82, 1.25, 8.42], [-12.98, 2.5, 10.74], [-10.82, 3.75, 12.23], [-10.82, 1.25, 14.49], [-12.99, 2.49, 16.0], [-13.02, -0.03, 18.36], [-10.79, 1.21, 19.79], [-15.15, 3.75, 6.92], [-12.99, -2.49, 8.42], [-15.15, -1.25, 10.74], [-12.99, 0.0, 12.23], [-12.99, -2.5, 14.49], [-15.16, -1.26, 16.0], [-15.17, 3.69, 18.28], [-13.04, 4.93, 19.83], [-8.66, 0.01, 6.92], [-6.49, 1.25, 8.42], [-8.65, 2.5, 10.74], [-6.49, 3.75, 12.23], [-6.49, 1.25, 14.49], [-8.66, 2.49, 15.99], [-8.65, 0.02, 18.21], [-6.53, 1.22, 19.85], [-10.82, 3.75, 6.92], [-8.66, 5.0, 8.42], [-10.82, -1.25, 10.74], [-8.66, 0.0, 12.23], [-8.66, 5.0, 14.49], [-10.82, -1.26, 16.0], [-10.84, 3.74, 18.32], [-8.66, 5.05, 19.76], [-4.33, 0.01, 6.92], [-2.16, 1.25, 8.42], [-4.32, 2.5, 10.74], [-2.16, 3.75, 12.23], [-2.16, 1.25, 14.49], [-4.33, 2.49, 16.0], [-4.35, -0.0, 18.34], [-2.17, 1.28, 19.81], [-6.49, 3.75, 6.92], [-4.33, 5.0, 8.42], [-6.49, -1.25, 10.74], [-4.33, 0.0, 12.23], [-4.33, 5.0, 14.49], [-6.49, -1.26, 15.99], [-6.51, 3.72, 18.31], [-4.36, 4.98, 19.83], [-19.48, -3.74, 6.92], [-17.32, -2.49, 8.42], [-19.48, -1.25, 10.74], [-17.32, 0.0, 12.23], [-17.32, -2.5, 14.49], [-0.0, 2.49, 16.0], [-19.48, 3.72, 18.35], [-17.29, -2.57, 19.85], [-2.16, 3.75, 6.92], [-19.48, 1.25, 8.42], [-2.16, 6.25, 10.74], [0.0, 7.5, 12.23], [-19.48, 1.25, 14.49], [-2.17, 6.24, 16.0], [-2.23, 3.74, 18.23], [-0.07, 4.91, 19.79], [-0.51, 3.94, 33.6], [-16.89, -1.69, 33.54], [-13.54, 0.19, 33.11], [-1.2, 2.07, 31.71], [-17.89, 0.19, 31.65], [-15.07, -1.69, 31.59], [-12.47, -1.68, 30.23], [-18.84, -1.69, 29.76], [-15.78, 0.18, 29.71], [-13.35, 0.2, 26.87], [-0.47, 3.94, 27.01], [-16.7, -1.66, 26.46], [-14.17, -1.68, 24.98], [-11.29, 3.55, 24.92], [-18.22, 0.19, 24.94], [-15.66, 0.19, 23.48], [-12.21, -1.67, 23.23], [-18.94, -1.66, 23.01], [-10.26, 2.07, 33.6], [-7.15, 0.19, 33.54], [-3.8, 2.06, 33.11], [-10.94, 0.19, 31.71], [-8.15, 2.06, 31.65], [-5.33, 0.18, 31.59], [-2.73, 0.19, 30.23], [-9.1, 0.19, 29.76], [-6.04, 2.06, 29.71], [-3.62, 2.05, 26.85], [-10.21, 2.05, 26.98], [-6.98, 0.15, 26.42], [-4.44, 0.17, 24.97], [-1.54, 5.41, 24.94], [-8.47, 2.03, 24.92], [-5.9, 2.05, 23.47], [-2.47, 0.16, 23.24], [-9.19, 0.17, 23.02], [-0.51, 0.19, 33.6], [-16.89, 2.06, 33.54], [-13.54, 3.94, 33.11], [-1.2, 5.81, 31.71], [-17.89, 3.94, 31.65], [-15.07, 2.06, 31.59], [-12.47, 2.07, 30.23], [-18.84, 2.06, 29.76], [-15.78, 3.93, 29.71], [-13.36, 3.93, 26.86], [-0.61, 0.18, 26.68], [-16.68, 2.07, 26.42], [-14.12, 2.05, 24.98], [-11.31, 0.57, 24.92], [-18.13, -3.5, 24.94], [-15.6, 3.94, 23.45], [-12.43, 2.07, 22.86], [-18.91, 2.08, 23.07], [-10.26, -1.68, 33.6], [-7.15, 3.94, 33.54], [-3.8, 5.81, 33.11], [-10.94, 3.94, 31.71], [-8.15, 5.81, 31.65], [-5.33, 3.93, 31.59], [-2.73, 3.94, 30.23], [-9.1, 3.94, 29.76], [-6.04, 5.81, 29.71], [-3.63, 5.78, 26.86], [-10.36, -1.7, 26.66], [-6.92, 3.91, 26.4], [-4.35, 3.92, 24.96], [-1.53, 2.42, 24.95], [-8.42, -1.75, 24.89], [-5.87, 5.78, 23.43], [-2.62, 3.9, 22.87], [-9.21, 3.87, 23.01]], "largest_force_eV_per_A": 0.055}, "notes_on_the_results": {"warnings": ["Sb has few states at its Fermi level, which its faces, strain or doping can therefore move, and it's calculated without spin–orbit coupling."]}, "run_times": ["structure search with the learned potential PET-MAD and D3 (144 atoms): 146 s on 16 vCPUs (Intel Xeon).", "r²SCAN+rVV10 relaxation of a slab in our DFT code, 3 runs (72 to 144 atoms): 158 to 1,228 s each on 16 vCPUs (AMD EPYC, Intel Xeon).", "r²SCAN+rVV10 single point of a slab in our DFT code (144 atoms): 770 s on 60 vCPUs (Intel Xeon).", "r²SCAN+rVV10 single point of a slab in our DFT code, 2 runs (72 atoms): 210 to 237 s each on 16 vCPUs (AMD EPYC)."]}